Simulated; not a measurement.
{"formula": "Ca2Pd3As2", "space_group": "C2/m", "property": "optical response and colour of a metal", "method": {"name": "r²SCAN", "program": "dft", "known_error": "In our tests on 21 metals, its reflectance near 633 nm missed the measured one by 4 percentage points in the median, but by 19 to 28 in copper, TiN and AuAl₂, and in an earlier test by 38 in VN."}, "notes": ["The spectrum is that of independent particles, without local fields or spin–orbit coupling. The free electrons' damping isn't calculated, but taken as 0.1 eV. The transitions between bands are smeared by 0.1 eV, and their lifetimes, which would smooth peaks and dips, are left out.", "A reflectance is a flat surface's at normal incidence, and the colour is that of its mirror reflection in daylight. They and ε are means over polarisations. The film is free-standing and has that mean ε, and the sunlight is AM1.5G. The sphere is far smaller than the wavelength, and a value for a range is a mean over photon energy.", "The lowest plasmon is taken as the first energy at which ε₁ rises through zero with an ε₂ under 2, or under 5 if that zero is sharp. The strongest peak of energy loss can lie far higher. Over 8 eV ε₁ often grazes zero, so the plasmon can be many eV wide, and another zero could have counted. Its energy hasn't been tested against measurement."], "structure": {"cell": {"a": 10.23, "b": 4.123, "c": 6.93, "beta": 113.18}, "sites": [["Ca", "4i", 0.3685, 0, 0.2356], ["Pd", "2a", 0, 0, 0], ["Pd", "4i", 0.132, 0, 0.4353], ["As", "4i", 0.3473, 0, 0.7811]], "relaxed_in": "r²SCAN", "starting_structure": "a calculated one from the Alexandria database"}, "values": {"unscreened_plasma_energy_of_free_electrons_eV": 3.42, "least_unscreened_plasma_energy_over_polarisations_eV": 2.11, "polarisation_of_plasmon_and_onset": "in the direction in which the crystal conducts best", "lowest_plasmon_eV": 14.26, "interband_onset_eV": null, "reflectance_percent": {"450 nm": 39, "550 nm": 42, "633 nm": 48, "650 nm": 49}, "permittivity_at_633_nm": {"ε1": 1.4, "ε2": 14}, "interband_ε2": {"0.5 eV": 29, "0.75 eV": 33, "1 eV": 26, "1.25 eV": 14, "1.5 eV": 12, "2 eV": 13, "3 eV": 10, "5 eV": 6.1}, "colour_CIELAB": {"L*": 72, "a*": 4, "b*": 4, "C*": 6}, "sunlight_absorbed_by_an_opaque_piece_percent": 51, "daylight_through_a_10_nm_film_percent": 37, "width_of_hyperbolic_range_eV": 0.0, "absorption_of_a_small_sphere_in_water_um2_per_um3": {"400 to 700 nm": 19, "700 to 1350 nm": 6.8}, "mean_interband_ε2_from_800_to_2500_nm": 23}, "ground_state": {"method": "r²SCAN", "program": "dft", "energy_above_hull_meV_per_atom": 81, "magnetic_order": "none"}, "notes_on_the_results": {"notes": ["The free electrons' plasma energy is 3.42 eV (4.0 along b, 3.8 at 56° from a and 2.1 at 33° from c). The plasmon is given for light polarised in the direction in which the crystal conducts best. That polarisation's ε₁ first rises through zero at 1.34 eV, but with an ε₂ of 11 that is too damped to count as a plasmon. The lowest zero that is sharp, or has little loss, is the plasmon at 14.26 eV.", "Up to 8 eV, the mean ε₂ of the transitions between bands has a local peak of 34 at 0.7 eV. For light polarised in the direction in which the crystal conducts best, the ε₂ of the transitions between bands is already over 1 at 0.3 eV, the lowest energy that is looked at, so no onset is given. A clear window, in which it stays under 1 just above the plasmon, is looked for only where the plasmon lies under 5 eV.", "At 633 nm, by axis, ε is −4.8 + 11i at 52° from a, 4.0 + 14i at 29° from c and 5.0 + 16i along b. Depending on the polarisation, the reflectance runs from 44 to 55%, a contrast of 11 points.", "The absorption of a small sphere of it in water has no strong, clear peak between 0.5 and 5 eV, but rises to 65 μm² per μm³ by 5 eV. The sphere's plasmon needs ε₁ near −3.5 and a small ε₂.", "From 0.45 eV to 6.95 eV, ε₁ is negative for one polarisation and positive for another, and that is the widest of several such stretches. But to count as hyperbolic it has to be larger in size than ε₂ in both, and no such range is 0.05 eV wide. Within that stretch it comes nearest at 1.29 eV, where ε is −16 + 19i at 54° from a and 9.6 + 11i at 30° from c."]}, "run_times": {"this_property": ["r²SCAN single point with independent-particle optics (7 atoms, 480 k-points, 240-point k-mesh for the optics, 118 bands, k·p interpolation between the k-points): 2.0 min on 4 vCPUs (AMD EPYC)."]}}